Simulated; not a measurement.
{"formula": "Zr2NiC", "space_group": "Cmcm", "property": "electric field gradients and quadrupole couplings", "method": {"name": "r²SCAN", "program": "our DFT code", "known_error": "In our tests on 74 crystals, 83 quadrupole couplings of various elements lay typically 10% from the measured ones, and within 25% four times in five, though small ones can be far off."}, "notes": ["The gradients are for atoms at rest. Vzz is the tensor's principal value of largest size. A coupling is the size of eQVzz/h, for the isotope's tabulated quadrupole moment Q (Stone, IAEA, INDC(NDS)-0833, 2021). A site's number counts its element's sites in the structure's order.", "The gradient at Ni is less sure than the known error says. In our repeats of gradients over 0.3 × 10²¹ V/m² that passed our other checks, our DFT code's and VASP's sizes differed by over a quarter at 17 of 48 sites of Ni and 12 of 44 of Ir, against 4% of all others."], "caution": "Some of these results are doubtful; see the notes after them.", "structure": {"cell": {"a": 3.389, "b": 20.487, "c": 3.443}, "sites": [["Zr", "4c", 0, 0.0818, 0.25], ["Zr", "4c", 0, 0.3039, 0.25], ["Ni", "4c", 0, 0.4589, 0.25], ["C", "4c", 0, 0.1925, 0.25]], "relaxed_in": "r²SCAN", "starting_structure": "a calculated one from the Alexandria database"}, "values": {"sites": {"Zr1": {"Vzz_1e21_V_per_m2": -8.04, "asymmetry": 0.01, "isotope": "91Zr", "quadrupole_coupling_size_MHz": 34.2, "highest_NQR_line_MHz": 10.3}, "Zr2": {"Vzz_1e21_V_per_m2": -0.17, "asymmetry": 0.14, "isotope": "91Zr", "quadrupole_coupling_size_MHz": 0.72, "highest_NQR_line_MHz": 0.215}, "Ni": {"Vzz_1e21_V_per_m2": -9.44, "asymmetry": 0.73, "Vzz_axis": "along b", "isotope": "61Ni", "quadrupole_coupling_size_MHz": 37.0, "highest_NQR_line_MHz": 20.1}, "C": {"Vzz_1e21_V_per_m2": -0.91, "asymmetry": 0.03}}}, "ground_state": {"method": "r²SCAN", "program": "our DFT code", "energy_above_hull_meV_per_atom": 37, "magnetic_order": "none"}, "notes_on_the_results": {"notes": ["By Löwdin's projections, Ni's d orbitals hold 8.84 electrons, and dxy + dx²−y² − (dxz + dyz)/2 − dz² is −0.04, with z along the axis of Vzz. These counts move charge from anions to cations, so they compare only between sites with like neighbours, and to about 0.03 electron. A positive imbalance makes Vzz more positive, but uneven p orbitals, which aren't counted, often outweigh it.", "At Zr1, Zr2 and C, a coarser mesh of k-points may change the gradient by up to a quarter, or by 0.04 × 10²¹ V/m² where it is small."]}, "run_times": {"this_property": ["Our DFT code, r²SCAN single point with electric field gradients, 2 runs (8 atoms): 16 s (1,600 k-points) and 24 s (3,250 k-points) on 16 vCPUs (AMD EPYC).", "Our DFT code, r²SCAN single point (8 atoms, 720 k-points): 32 s on 4 vCPUs (AMD EPYC).", "Together these used 13 vCPU-minutes."]}}